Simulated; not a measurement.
{"material": "amorphous Sn₅₁Al₃₀Si₁₉ oxide", "family": "amorphous oxide semiconductors", "design": {"base": "Sn", "second": "Al", "second_percent": 30, "third": "Si", "third_percent": 19, "fourth": null, "fourth_percent": 0}, "nominal_atomic_percent": {"Al": 10.53, "O": 64.91, "Si": 6.67, "Sn": 17.89}, "method": "One cell of this glass, which learned potentials quenched from the melt and DFT then relaxed. One cell's values scatter about the glass's. Springs kept the hot anions from pairing. So fast a quench leaves more disorder than a real glass has, and the composition may really crystallise or unmix. VASP then calculated the cells in r²SCAN+rVV10 at one k-point, without spin. A cell counts as relaxed if no force is over 0.15 eV/Å. A learned potential proposes how the ions follow a strain or a field, and directions in which it slides are pinned. That can leave one cell's modulus a fifth too high. The moduli are Voigt's averages, an upper bound. Neighbours are counted within 1.32 times the cation's usual distance to its three nearest anions, and their means are over the cations. The mean bond length averages each kind of bond's median. The formation energy is from the elements' crystals and molecules, whose runs had their own cutoff and k-meshes, with no correction. The electrons' responses are plain r²SCAN's. The spectrum is of independent electrons on a finer mesh, with the empty bands raised by HSE06's shift. Tauc's line is fitted where α is 30,000 to 200,000 per cm, and no gap is given where it ends well below the cells' lowest transitions. The index is at 633 nm, from ε∞ in a finite field, with that spectrum's dispersion.", "check_against_measurements": {"summary": "Against measurements on dense films and bulk glasses of oxides and oxynitrides, this method's mean error, and its root-mean-square error in a change, were: density 1% low and 5% (45 cases); Young's modulus 18% low and 21% (29 cases); index 1% high and 3% (34 cases); dielectric constant κ 3% low and 37% (76 cases); Tauc gap 13% low and 23% (31 cases, and 1 with no value). Over amorphous materials of all sorts, they were 1% high and 2% for 50 bond lengths, and 1% high and 13% for 53 coordination numbers. No formation energy or thermal conductivity was compared.", "properties": {"density": {"bar": "met", "least_change_taken_as_resolved": "12%"}, "Young's modulus": {"bar": "missed, with an error in a change of 21% (23% among films), against a bar of 11% and 64% for predicting no change", "least_change_taken_as_resolved": "26%"}, "refractive index": {"bar": "missed, with an error in a change of 4.1% among films, against a bar of 3.5% and 19% for predicting no change", "least_change_taken_as_resolved": "7%"}, "dielectric constant κ": {"bar": "missed, with an error in a change of 37% (45% among films), against a bar of 15% and 90% for predicting no change", "least_change_taken_as_resolved": "57%"}, "mean bond length": {"bar": "missed, with an error in a change of 2.7% among films, against a bar of 2% and 22% for predicting no change", "least_change_taken_as_resolved": "4%"}, "mean coordination number": {"bar": "missed, with an error in a change of 13% (15% among films), against a bar of 10% and 69% for predicting no change", "least_change_taken_as_resolved": "17%"}}}, "atoms_in_the_cell": {"Al": 12, "O": 66, "Si": 6, "Sn": 18}, "density_g_per_cm3": 4.864, "youngs_modulus_gpa": 120.283, "mean_coordination": 5.139, "mean_bond_length_angstrom": 1.937, "formation_energy_ev_per_atom": -2.341, "bulk_modulus_gpa": 93.934, "shear_modulus_gpa": 46.745, "failures": [], "structure_from_the_learned_potential": {"cubic_cell_side_angstrom": 10.814, "positions_angstrom": {"Al": [[0.209, 8.999, 1.744], [7.271, 2.695, 6.312], [2.515, 1.407, 8.461], [7.579, 1.052, 8.567], [7.936, 5.76, 5.745], [9.644, 3.019, 5.238], [6.738, 7.216, 2.922], [3.39, 3.29, 3.511], [2.511, 0.167, 1.881], [8.896, 4.825, 2.741], [0.129, 2.071, 3.009], [4.783, 10.722, 8.527]], "O": [[7.347, 3.822, 2.461], [2.434, 8.484, 7.082], [7.988, 4.056, 5.529], [1.698, 3.113, 2.859], [4.211, 10.766, 2.283], [8.76, 0.114, 7.575], [8.501, 1.293, 9.959], [2.964, 2.882, 9.336], [7.997, 8.476, 2.637], [8.727, 5.611, 7.409], [4.857, 2.476, 2.913], [1.534, 1.56, 7.024], [5.269, 1.166, 9.859], [8.204, 1.739, 5.102], [5.74, 2.422, 5.459], [5.676, 8.699, 5.952], [10.671, 9.027, 3.452], [6.907, 1.267, 1.562], [2.982, 10.483, 8.757], [5.295, 8.286, 3.226], [3.298, 4.97, 3.067], [6.352, 0.057, 7.698], [9.652, 9.821, 0.893], [10.284, 5.078, 1.601], [10.788, 4.545, 5.799], [7.811, 8.172, 8.44], [6.727, 4.507, 9.714], [5.895, 6.779, 10.201], [0.47, 9.638, 8.498], [0.52, 5.951, 8.627], [1.433, 0.602, 3.143], [7.853, 6.172, 1.803], [8.778, 6.439, 10.201], [2.508, 6.994, 1.55], [6.796, 6.642, 4.623], [9.203, 5.935, 4.301], [10.701, 1.941, 1.19], [3.19, 2.776, 5.208], [6.647, 10.776, 4.033], [3.597, 0.076, 5.296], [6.924, 9.013, 0.238], [0.087, 7.199, 5.946], [0.532, 10.339, 5.804], [4.144, 1.458, 7.487], [0.89, 1.275, 9.366], [6.899, 2.569, 8.003], [2.246, 8.094, 9.777], [4.974, 3.493, 0.378], [6.369, 6.244, 6.907], [4.202, 6.511, 5.202], [9.755, 3.443, 3.454], [9.194, 0.8, 2.932], [1.692, 4.678, 0.332], [4.604, 3.933, 7.304], [5.412, 6.179, 2.171], [2.785, 8.587, 3.993], [1.043, 6.155, 3.841], [1.849, 9.479, 1.171], [10.4, 3.775, 9.774], [8.588, 8.92, 5.507], [5.151, 9.073, 9.008], [0.162, 1.938, 4.797], [4.309, 8.567, 0.571], [2.798, 1.507, 0.784], [10.626, 7.539, 0.817], [9.727, 2.601, 7.132]], "Si": [[2.749, 8.215, 0.484], [5.589, 8.384, 10.366], [10.713, 5.959, 4.957], [5.592, 7.069, 5.724], [1.993, 9.12, 8.492], [4.388, 2.636, 6.345]], "Sn": [[10.669, 0.572, 7.683], [3.767, 6.905, 3.26], [7.419, 9.366, 6.988], [1.342, 8.583, 5.393], [8.582, 8.005, 0.68], [5.095, 3.21, 9.122], [7.329, 6.271, 8.759], [6.322, 4.939, 0.913], [8.814, 9.86, 3.841], [8.921, 0.897, 0.932], [4.81, 9.951, 4.123], [6.898, 1.979, 3.511], [10.706, 5.734, 10.494], [10.339, 4.422, 7.821], [1.262, 2.739, 10.643], [4.904, 1.532, 1.053], [1.831, 0.976, 5.137], [1.407, 5.032, 2.269]]}}, "structure_relaxed_by_dft": {"cubic_cell_side_angstrom": 10.795, "positions_angstrom": {"Al": [[0.215, 8.975, 1.752], [7.28, 2.675, 6.311], [2.506, 1.412, 8.442], [7.561, 1.04, 8.559], [7.921, 5.745, 5.734], [9.631, 3.015, 5.217], [6.74, 7.22, 2.923], [3.368, 3.296, 3.499], [2.511, 0.161, 1.869], [8.884, 4.831, 2.732], [0.121, 2.068, 2.995], [4.772, 10.702, 8.525]], "O": [[7.324, 3.841, 2.457], [2.412, 8.5, 7.028], [7.964, 4.043, 5.505], [1.683, 3.127, 2.819], [4.215, 10.742, 2.26], [8.734, 0.103, 7.56], [8.495, 1.256, 9.946], [2.964, 2.882, 9.319], [8.011, 8.472, 2.665], [8.714, 5.579, 7.397], [4.838, 2.476, 2.913], [1.531, 1.547, 7.003], [5.267, 1.163, 9.848], [8.206, 1.723, 5.092], [5.742, 2.417, 5.457], [5.674, 8.686, 5.946], [10.676, 8.98, 3.468], [6.915, 1.294, 1.572], [2.97, 10.466, 8.742], [5.301, 8.275, 3.234], [3.301, 4.971, 3.046], [6.33, 0.056, 7.684], [9.636, 9.794, 0.894], [10.273, 5.075, 1.595], [10.761, 4.527, 5.788], [7.801, 8.153, 8.457], [6.755, 4.475, 9.711], [5.855, 6.732, 10.162], [0.453, 9.633, 8.474], [0.527, 5.944, 8.592], [1.432, 0.603, 3.127], [7.85, 6.178, 1.811], [8.765, 6.418, 10.191], [2.453, 6.979, 1.554], [6.79, 6.622, 4.615], [9.19, 5.924, 4.289], [10.675, 1.946, 1.177], [3.182, 2.787, 5.195], [6.647, 10.774, 4.021], [3.601, 0.104, 5.265], [6.887, 8.94, 0.296], [0.072, 7.183, 5.953], [0.48, 10.33, 5.766], [4.134, 1.459, 7.475], [0.877, 1.3, 9.334], [6.895, 2.562, 7.998], [2.216, 8.073, 9.74], [4.954, 3.5, 0.383], [6.371, 6.234, 6.901], [4.199, 6.487, 5.185], [9.717, 3.43, 3.435], [9.247, 0.781, 2.939], [1.704, 4.686, 0.305], [4.604, 3.937, 7.297], [5.408, 6.192, 2.15], [2.779, 8.574, 3.968], [1.051, 6.14, 3.846], [1.838, 9.464, 1.16], [10.369, 3.772, 9.764], [8.573, 8.877, 5.518], [5.135, 9.06, 9.022], [0.186, 1.964, 4.781], [4.273, 8.512, 0.584], [2.795, 1.502, 0.778], [10.628, 7.524, 0.812], [9.687, 2.589, 7.111]], "Si": [[2.708, 8.187, 0.471], [5.56, 8.337, 10.368], [10.696, 5.947, 4.957], [5.583, 7.055, 5.718], [1.975, 9.108, 8.456], [4.378, 2.64, 6.331]], "Sn": [[10.638, 0.58, 7.664], [3.764, 6.905, 3.249], [7.408, 9.337, 6.999], [1.3, 8.569, 5.339], [8.574, 7.974, 0.707], [5.094, 3.204, 9.108], [7.327, 6.247, 8.75], [6.316, 4.935, 0.91], [8.819, 9.853, 3.877], [8.908, 0.889, 0.947], [4.818, 9.945, 4.109], [6.866, 2.009, 3.527], [10.693, 5.733, 10.461], [10.331, 4.4, 7.809], [1.272, 2.739, 10.635], [4.902, 1.538, 1.055], [1.821, 0.96, 5.121], [1.415, 5.055, 2.243]]}}, "run_times": ["melt and quench on the learned potential PET-MAD-S 1.6 (with VASP's single points, to correct its pressure), 6 runs (100 to 102 atoms): 2,628 to 4,649 s each on 16 vCPUs (AMD EPYC, Intel Xeon).", "r²SCAN+rVV10 relaxation in VASP, 6 runs (100 to 102 atoms): 263 to 697 s each on 16 vCPUs (AMD EPYC, Intel Xeon).", "r²SCAN response to a field in VASP, 4 runs (100 to 102 atoms): 771 to 1,670 s each on 16 vCPUs (AMD EPYC, Intel Xeon).", "r²SCAN+rVV10 force constants in VASP, 4 runs (100 to 102 atoms): 641 to 770 s each on 16 vCPUs (AMD EPYC, Intel Xeon).", "r²SCAN+rVV10 elastic constants in VASP, 6 runs (100 to 102 atoms): 965 to 1,516 s each on 16 vCPUs (AMD EPYC, Intel Xeon).", "HSE06 levels in VASP, 4 runs (100 to 102 atoms): 180 to 262 s each on 16 vCPUs (AMD EPYC).", "r²SCAN optical spectrum in VASP, 4 runs (100 to 102 atoms): 716 to 1,563 s each on 16 vCPUs (AMD EPYC, Intel Xeon)."]}